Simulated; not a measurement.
{"formula": "RbTi2(PO4)3", "space_group": "R-3c", "property": "relaxed structure and ground state", "method": {"name": "r²SCAN+D3", "program": "dft", "in_general": "The crystal is relaxed with density functional theory in a plane-wave PAW code, using r²SCAN+D3, with spin. That is r²SCAN, a meta-GGA functional, with the D3(BJ) correction for dispersion forces. DFT starts from a learned potential's guess (PET-MAD or PET-OMat) where that lies near the starting structure, and from the starting structure too where the guess goes far. A few collinear magnetic orders are tried wherever a moment survives, and the relaxation keeps the starting symmetry unless such an order lowers it. All this is at 0 K, for perfectly ordered crystals, without zero-point energy, spin–orbit coupling or a Hubbard U. D3 adds an attraction between pairs of atoms, whose strength goes by their elements and their numbers of neighbours. It is used with Becke–Johnson damping and without its three-body term. D4 has one, but its pair terms differ too, since they depend on charges and have other fitted numbers. In the binding between layers, chains or molecules, that difference outweighed the triples in about half of 38 crystals that we compared. For some elements the pairs' strength can change abruptly with the number of neighbours, which put steps of up to 75 meV per atom in the energies of their measured crystals as we scaled the cells. Such steps turned up with Cr, Mn, Fe, Co, Ni, Ge, Mo, Tc, Ru, Pd, In, Sn, W, Re, Tl and Pb, though seldom with some of them."}, "values": {"volume_Å3_per_atom": 13.07, "density_g_per_cm3": 3.29, "formation_energy_eV_per_atom": -2.807, "band_gap_eV": 3.23, "least_direct_gap_eV": 3.25, "magnetic_order": "none"}, "structure": {"cell": {"a": 8.306, "c": 23.634}, "sites": [["Rb", "6b", 0, 0, 0], ["Ti", "12c", 0, 0, 0.1511], ["P", "18e", 0.2791, 0, 0.25], ["O", "36f", 0.0316, 0.2011, 0.8978], ["O", "36f", 0.0673, 0.2128, 0.1996]], "relaxed_in": "r²SCAN+D3", "starting_structure": "a measured one from the Crystallography Open Database", "before_relaxation": {"space_group": "R-3c", "cell": {"a": 8.29, "c": 23.53}, "sites": [["Rb", "6b", 0, 0, 0], ["Ti", "12c", 0, 0, 0.1514], ["P", "18e", 0.2804, 0, 0.25], ["O", "36f", 0.0304, 0.2008, 0.8982], ["O", "36f", 0.0657, 0.2126, 0.1993]]}}, "measured": ["Measured at 295 K: a = 8.290 Å and c = 23.530 Å (Duhlev, Acta Crystallographica C, 1994; COD 2010095). The relaxed volume is 0.8% larger. In the measured cell, the relaxed fractional coordinates put every atom within 0.02 Å of its measured place."], "notes_on_the_results": {"notes": ["Relaxed RbTi₂(PO₄)₃: space group R-3c, 36 atoms in the primitive cell, 13.07 Å³ per atom, 3.29 g/cm³", "Neighbours: Rb has 12 O (6 at 2.87 and 6 at 3.37 Å) [6 more O at 4.01 Å]. Ti has 6 O at 1.94 Å [TiO₆ octahedron, angles 86 to 97°]. P has 4 O at 1.53 Å. O1 has 1 P at 1.53 Å, 1 Ti at 1.94 Å (P–O–Ti 160°) and 1 Rb at 2.87 Å. O2 has 1 P at 1.53 Å, 1 Ti at 1.94 Å (P–O–Ti 143°) and 1 Rb at 3.37 Å. The shortest Rb–Ti distance is 3.57 Å and Rb–P 3.60 Å.", "Formation energy: −2.807 eV per atom, from bcc Rb (space group Im-3m), ω-Ti (space group P6/mmm; r²SCAN+D3 puts this form 22 meV per atom lower than hcp Ti), black P (space group Cmce; measured enthalpies usually start from red P or else from white P, which lies higher) and O₂ molecules.", "Magnetism: no moments survive from a start with parallel spins.", "Band gap (r²SCAN+D3): 3.23 eV, indirect, from Γ to a point near k = (0, 0, 0.86). At their nearest, the two edges' k-points lie 0.23 Å⁻¹ apart. The least direct gap is 3.25 eV, at a point near k = (0, 0, 0.6). Here k is in the reciprocal axes of the conventional cell."]}, "run_times": {"this_calculation": ["The learned potential PET-MAD, first guess at the structure, which DFT may not use (36 atoms): 12 s on 4 vCPUs (Intel Xeon).", "r²SCAN+D3 single point (36 atoms, 25 k-points, spin-polarised): 25 s on 4 vCPUs (AMD EPYC).", "r²SCAN+D3 single point (36 atoms, 108 k-points): 10 s on 16 vCPUs (AMD EPYC).", "r²SCAN+D3 relaxation (36 atoms, 25 k-points, 6 steps): 9 s on 16 vCPUs (AMD EPYC).", "r²SCAN+D3 single point with band energies, 2 runs (36 atoms, 25 k-points): 12 s (bands at 11 k-points) and 15 s (bands at 36 k-points) on 16 vCPUs (AMD EPYC).", "r²SCAN+D3 single point with band energies (36 atoms, 25 k-points, bands at 7 k-points): 12 s on 4 vCPUs (AMD EPYC).", "s-dftd3, D3 dispersion energies at several volumes (36 atoms): 1 s on 4 vCPUs (Intel Xeon).", "Together these used 16 vCPU-minutes."]}}